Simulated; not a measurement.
{"material": "CaAg on 6H-SiC(0001)", "family": "contacts to silicon carbide", "design": {"semiconductor": "6H-SiC", "face": "(0001)", "contact": "CaAg"}, "name": "CaAg on 6H-SiC(0001)", "semiconductor": "6H-SiC", "semiconductor_face": "(0001)", "contact": "CaAg", "contact_structure": "relaxed from COD 1509163", "contact_space_group": "Cmcm", "spin": "none, so any magnetic order is left out", "terminating_element": null, "segregated_element": null, "method": "Periodic cells of alternating semiconductor and contact, each with two interfaces and its own orientation of the contact, which takes the strain. The learned potential PET-MAD chose each cell's endings and arrangement. Our DFT code then relaxed all but the semiconductor's middle in r²SCAN (PAW, 480 eV). A barrier joins r²SCAN's Fermi level to the bulk's HSE06 band edges through the electrostatic potential in that middle, with spin–orbit coupling in the valence edge. It is the named face's, and the interface energy is the mean of that face's and the opposite one's. The interface energy is against the bulk semiconductor and the strained contact, whose strain energy is the learned potential's, at the chemical potentials given, which are in the middle of any range that is left free, and against the pure element for any added atoms. That with no reservoir has each cell at the potentials that favour it least, of those that the two crystals allow. A relaxation has settled once its forces are under 0.12 eV/Å and the next step promises under 0.03 eV, or once they are under 0.35 eV/Å and two steps have gained under 0.03 eV.", "check_against_measurements": {"summary": "This method failed its comparison with measurements on such contacts. Against 8 published barriers of cleanly laid or reacted contacts on bare 6H-SiC, it was 0.39 eV off (root mean square), and 0.18 eV too high on average. Seven more, on oxygen-covered 3C-SiC, were 0.71 eV too low. Over all 15, the difference between two contacts was 0.51 eV off, which is worse than the 0.41 eV of predicting none, and had the right sign in only 12 of 23 pairs that differ by 0.2 eV or more. Most compounds, and interface energies, are unchecked. The calculated gaps are 0.11 to 0.14 eV under the measured ones in Hara's thesis (Kyoto University). So these values are this method's, and aren't known to be a real contact's.", "properties": {}}, "notes": ["on this polar face the barrier is rough, as the potential's slope in the semiconductor's middle is followed in a straight line to the face", "every interface is clean and at 0 K; the search lets the outer 3 to 4 Å of each crystal mix, which for a reactive metal can take up most or all of the contact, as that may be only 11 Å thick", "the search is short and can miss the lowest arrangement, and the barriers have no image lowering or band bending", "the k-mesh is shifted to leave out the zone's centre, so states at a band's very edge aren't sampled; a negative barrier means that the Fermi level lies in the band, and its size is rough", "VASP supplied the band edges' small steps from the k-mesh to the true extrema, and the spin–orbit shift", "the search could add or remove outer atoms, so the element that meets the contact needn't be the one that usually ends this face"], "electron_barrier_eV": 1.07, "hole_barrier_eV": 1.84, "hse06_band_gap_eV": 2.91, "interface_energy_J_per_m2": 1.54, "interface_energy_with_no_reservoir_J_per_m2": 1.69, "values_are": "means over the cells", "cells_without_a_result": 0, "barrier_standard_error_eV": 0.16, "barrier_standard_error_is": "from the 0.27 eV by which such a contact's cells usually scatter", "chemical_potentials_against_the_elements_eV": {"Si": -0.36, "C": -0.36, "Ca": -0.31, "Ag": -0.31}, "cells": [{"contact_face": "(001)", "contact_strains_percent": [-0.1, -5.7], "area_angstrom2": 65.6, "formula": "C72Ag21Ca23Si73", "electron_barrier_eV": 1.08, "hole_barrier_eV": 1.83, "interface_energy_J_per_m2": 1.46, "rough_electron_barrier_at_the_opposite_face_eV": 2.66, "k_mesh": [4, 4, 1], "largest_force_eV_per_angstrom": 0.09, "relaxation_settled": true, "thickest_mixed_layer_angstrom": 0.0, "contact_atoms": 44, "contact_atoms_over_3.6_angstrom_from_the_semiconductors": 32, "structure_from_the_learned_potential": {"lattice_angstrom": [[-1.538, 7.993, 0.0], [-7.692, -2.664, 0.0], [-2.013, 2.391, 40.658]], "species": ["Ca", "Ca", "Ca", "Ag", "Ag", "Ag", "Ag", "Ag", "Ag", "Ca", "Ca", "Ca", "Ca", "Ca", "C", "C", "C", "C", "C", "C", "C", "C", "Si", "Si", "Si", "Si", "Si", "Si", "Si", "Si", "C", "C", "C", "C", "C", "C", "C", "C", "Si", "Si", "Si", "Si", "Si", "Si", "Si", "Si", "C", "C", "C", "C", "C", "C", "C", "C", "Si", "Si", "Si", "Si", "Si", "Si", "Si", "Si", "C", "C", "C", "C", "C", "C", "C", "C", "Si", "Si", "Si", "Si", "Si", "Si", "Si", "Si", "C", "C", "C", "C", "C", "C", "C", "C", "Si", "Si", "Si", "Si", "Si", "Si", "Si", "Si", "C", "C", "C", "C", "C", "C", "C", "C", "Si", "Si", "Si", "Si", "Si", "Si", "Si", "Si", "C", "C", "C", "C", "C", "C", "C", "C", "Si", "Si", "Si", "Si", "Si", "Si", "Si", "Si", "C", "C", "C", "C", "C", "C", "C", "C", "Si", "Si", "Si", "Si", "Si", "Si", "Si", "Si", "C", "C", "C", "C", "C", "C", "C", "C", "Si", "Si", "Si", "Si", "Si", "Si", "Si", "Si", "Si", "Ag", "Ag", "Ag", "Ca", "Ca", "Ca", "Ca", "Ag", "Ag", "Ag", "Ca", "Ca", "Ca", "Ca", "Ca", "Ag", "Ag", "Ag", "Ca", "Ca", "Ca", "Ag", "Ag", "Ag", "Ca", "Ca", "Ca", "Ag", "Ag", "Ag"], "cartesian_positions_angstrom": [[-5.256, 0.122, -15.856], [-8.216, 4.663, -15.914], [-2.742, 4.348, -15.671], [-2.071, -0.685, -15.563], [-5.525, 3.16, -15.544], [-0.505, 1.794, -15.098], [-7.612, 1.769, -14.527], [-4.079, -2.313, -14.477], [-3.225, 1.658, -14.552], [-4.747, 3.203, -12.31], [-6.084, -0.164, -12.199], [-7.986, 4.191, -12.342], [-1.532, 2.848, -12.17], [-2.692, -0.423, -12.287], [-1.562, 0.896, -10.442], [-4.623, 0.884, -10.49], [-7.696, 0.864, -10.43], [-4.594, 6.222, -10.338], [-6.161, -1.811, -10.392], [-3.097, 3.549, -10.422], [-1.52, 6.235, -10.336], [-6.182, 3.58, -10.389], [-7.708, -0.93, -9.804], [-3.106, 1.766, -9.822], [-3.044, 7.11, -9.775], [-4.607, -0.915, -9.808], [-1.548, 4.466, -9.814], [-6.182, 1.788, -9.843], [-7.676, 4.447, -9.688], [-4.613, 4.475, -9.778], [-7.699, -0.891, -7.871], [-3.086, 1.774, -7.884], [-3.068, 7.117, -7.843], [-4.619, -0.884, -7.868], [-1.537, 4.437, -7.873], [-6.152, 1.775, -7.896], [-7.681, 4.445, -7.803], [-4.613, 4.439, -7.851], [-1.547, 2.662, -7.264], [-3.079, 0.002, -7.258], [0.002, 0.007, -7.227], [-6.158, 0.002, -7.269], [-7.688, 2.652, -7.248], [-3.071, 5.332, -7.25], [-4.62, 2.66, -7.259], [-6.14, 5.338, -7.229], [-6.156, -0.001, -5.353], [-7.691, 2.661, -5.341], [-3.081, 0.0, -5.347], [-4.621, 2.66, -5.345], [-6.148, 5.33, -5.329], [-0.002, -0.002, -5.331], [-1.542, 2.661, -5.348], [-3.073, 5.331, -5.343], [-7.692, -0.888, -4.73], [-1.539, 4.437, -4.729], [-4.616, -0.884, -4.728], [-6.155, 1.77, -4.728], [-7.69, 4.44, -4.726], [-3.08, 7.107, -4.727], [-3.079, 1.774, -4.731], [-4.609, 4.438, -4.727], [-7.692, -0.888, -2.831], [-1.538, 4.441, -2.831], [-4.615, -0.888, -2.831], [-6.153, 1.776, -2.831], [-7.692, 4.441, -2.831], [-3.077, 7.105, -2.831], [-3.077, 1.776, -2.831], [-4.615, 4.441, -2.831], [-1.538, 0.888, -2.204], [-3.077, 3.553, -2.204], [-6.153, -1.776, -2.204], [-7.692, 0.888, -2.204], [-1.538, 6.217, -2.204], [-4.615, 6.217, -2.204], [-4.615, 0.888, -2.204], [-6.153, 3.553, -2.204], [-1.538, 0.888, -0.317], [-3.077, 3.553, -0.317], [-6.153, -1.776, -0.317], [-7.692, 0.888, -0.317], [-1.538, 6.217, -0.317], [-4.615, 6.217, -0.317], [-4.615, 0.888, -0.317], [-6.153, 3.553, -0.317], [-6.153, 0.0, 0.314], [-7.692, 2.664, 0.314], [-3.077, 0.0, 0.314], [-4.615, 2.664, 0.314], [-6.153, 5.329, 0.314], [0.0, 0.0, 0.314], [-1.538, 2.664, 0.314], [-3.077, 5.329, 0.314], [-6.153, 0.0, 2.206], [-7.692, 2.664, 2.206], [-3.077, 0.0, 2.206], [-4.615, 2.664, 2.206], [-6.153, 5.329, 2.206], [0.0, 0.0, 2.206], [-1.538, 2.664, 2.206], [-3.077, 5.329, 2.206], [-1.538, 0.888, 2.831], [-3.077, 3.553, 2.831], [-6.153, -1.776, 2.831], [-7.692, 0.888, 2.831], [-1.538, 6.217, 2.831], [-4.615, 6.217, 2.831], [-4.615, 0.888, 2.831], [-6.153, 3.553, 2.831], [-1.536, 0.89, 4.731], [-3.073, 3.56, 4.713], [-6.16, -1.774, 4.727], [-7.688, 0.884, 4.736], [-1.54, 6.213, 4.713], [-4.619, 6.218, 4.725], [-4.615, 0.896, 4.726], [-6.158, 3.547, 4.731], [-7.691, -0.89, 5.37], [-1.533, 4.439, 5.349], [-4.623, -0.88, 5.339], [-6.151, 1.773, 5.368], [-7.704, 4.436, 5.343], [-3.073, 7.104, 5.335], [-3.076, 1.792, 5.34], [-4.616, 4.435, 5.336], [-4.61, 4.436, 7.223], [-4.626, -0.882, 7.223], [-3.07, 7.114, 7.22], [-1.519, 4.433, 7.232], [-7.712, 4.429, 7.229], [-3.075, 1.8, 7.225], [-6.145, 1.774, 7.288], [-7.683, -0.888, 7.29], [-3.078, 0.019, 7.798], [-6.168, 5.32, 7.799], [-3.06, 5.326, 7.816], [-7.69, 2.664, 7.897], [-1.537, 2.668, 7.892], [-1.54, 7.988, 7.904], [-4.607, 2.672, 7.902], [-6.145, -0.001, 7.93], [-3.081, 0.033, 9.648], [-6.182, 5.32, 9.646], [-3.065, 5.322, 9.683], [-7.694, 2.67, 9.794], [-1.542, 2.669, 9.787], [-4.615, 2.689, 9.857], [-1.564, 7.984, 9.863], [-6.127, -0.011, 9.903], [-4.521, -0.942, 10.302], [-3.169, 7.074, 10.313], [-4.636, 4.535, 10.307], [-1.55, 4.449, 10.429], [-7.664, 4.446, 10.44], [-3.061, 1.756, 10.438], [-6.172, 1.809, 10.521], [-7.728, -0.88, 10.52], [-4.699, 6.277, 12.257], [-6.691, 4.673, 12.896], [-8.545, 1.339, 12.911], [-2.743, 0.813, 12.898], [-5.859, -0.162, 12.987], [-1.84, 6.954, 13.109], [-3.895, 3.441, 13.111], [-4.823, 6.339, 15.37], [-7.796, 5.656, 15.402], [-2.158, 4.785, 15.412], [-4.189, 1.266, 15.397], [-1.184, 1.917, 15.475], [-6.886, 2.723, 15.464], [-1.792, 6.931, 17.787], [-5.862, -0.165, 17.792], [-3.844, 3.414, 17.772], [-2.879, 0.485, 17.799], [-8.509, 1.358, 17.834], [-6.48, 4.915, 17.809], [-6.871, 2.769, 20.204], [-4.817, 6.349, 20.199], [-1.202, 1.851, 20.147], [-4.221, 1.296, 20.191], [-2.212, 4.787, 20.181], [-7.799, 5.684, 20.22], [-1.776, 6.879, 22.537], [-5.791, -0.142, 22.59], [-3.873, 3.469, 22.614], [-2.828, 0.581, 22.563], [-8.572, 1.209, 22.489], [-6.468, 4.929, 22.637]]}, "structure_relaxed_in_r2scan": {"lattice_angstrom": [[-1.538, 7.993, 0.0], [-7.692, -2.664, 0.0], [-1.933, 2.356, 40.587]], "species": ["Ca", "Ca", "Ca", "Ag", "Ag", "Ag", "Ag", "Ag", "Ag", "Ca", "Ca", "Ca", "Ca", "Ca", "C", "C", "C", "C", "C", "C", "C", "C", "Si", "Si", "Si", "Si", "Si", "Si", "Si", "Si", "C", "C", "C", "C", "C", "C", "C", "C", "Si", "Si", "Si", "Si", "Si", "Si", "Si", "Si", "C", "C", "C", "C", "C", "C", "C", "C", "Si", "Si", "Si", "Si", "Si", "Si", "Si", "Si", "C", "C", "C", "C", "C", "C", "C", "C", "Si", "Si", "Si", "Si", "Si", "Si", "Si", "Si", "C", "C", "C", "C", "C", "C", "C", "C", "Si", "Si", "Si", "Si", "Si", "Si", "Si", "Si", "C", "C", "C", "C", "C", "C", "C", "C", "Si", "Si", "Si", "Si", "Si", "Si", "Si", "Si", "C", "C", "C", "C", "C", "C", "C", "C", "Si", "Si", "Si", "Si", "Si", "Si", "Si", "Si", "C", "C", "C", "C", "C", "C", "C", "C", "Si", "Si", "Si", "Si", "Si", "Si", "Si", "Si", "C", "C", "C", "C", "C", "C", "C", "C", "Si", "Si", "Si", "Si", "Si", "Si", "Si", "Si", "Si", "Ag", "Ag", "Ag", "Ca", "Ca", "Ca", "Ca", "Ag", "Ag", "Ag", "Ca", "Ca", "Ca", "Ca", "Ca", "Ag", "Ag", "Ag", "Ca", "Ca", "Ca", "Ag", "Ag", "Ag", "Ca", "Ca", "Ca", "Ag", "Ag", "Ag"], "cartesian_positions_angstrom": [[-5.278, 0.19, -15.846], [-8.269, 4.715, -15.842], [-2.796, 4.346, -15.651], [-2.112, -0.688, -15.607], [-5.556, 3.205, -15.482], [-0.543, 1.928, -15.36], [-7.669, 1.818, -14.51], [-4.136, -2.248, -14.444], [-3.173, 1.644, -14.55], [-4.749, 3.002, -12.174], [-6.09, -0.164, -12.142], [-7.943, 4.229, -12.277], [-1.532, 2.848, -12.128], [-2.682, -0.418, -12.225], [-1.539, 0.884, -10.442], [-4.612, 0.882, -10.494], [-7.684, 0.865, -10.428], [-4.587, 6.222, -10.324], [-6.145, -1.814, -10.395], [-3.087, 3.553, -10.416], [-1.505, 6.236, -10.33], [-6.178, 3.578, -10.38], [-7.693, -0.939, -9.785], [-3.086, 1.761, -9.801], [-3.024, 7.1, -9.754], [-4.6, -0.919, -9.787], [-1.539, 4.47, -9.796], [-6.179, 1.788, -9.808], [-7.667, 4.454, -9.667], [-4.609, 4.474, -9.769], [-7.693, -0.894, -7.872], [-3.08, 1.768, -7.884], [-3.071, 7.111, -7.846], [-4.616, -0.884, -7.87], [-1.533, 4.432, -7.876], [-6.148, 1.768, -7.887], [-7.684, 4.442, -7.804], [-4.61, 4.436, -7.858], [-1.541, 2.659, -7.26], [-3.077, 0.0, -7.249], [-0.0, 0.004, -7.224], [-6.155, -0.002, -7.256], [-7.687, 2.65, -7.242], [-3.07, 5.324, -7.247], [-4.614, 2.659, -7.256], [-6.138, 5.334, -7.23], [-6.154, -0.002, -5.347], [-7.688, 2.658, -5.341], [-3.077, -0.0, -5.343], [-4.615, 2.661, -5.347], [-6.147, 5.332, -5.333], [0.0, 0.002, -5.33], [-1.54, 2.661, -5.35], [-3.072, 5.328, -5.342], [-7.693, -0.886, -4.726], [-1.537, 4.437, -4.727], [-4.615, -0.886, -4.725], [-6.151, 1.773, -4.727], [-7.688, 4.438, -4.725], [-3.078, 7.104, -4.725], [-3.077, 1.775, -4.728], [-4.61, 4.438, -4.726], [-7.692, -0.888, -2.831], [-1.538, 4.441, -2.831], [-4.615, -0.888, -2.831], [-6.153, 1.776, -2.831], [-7.692, 4.441, -2.831], [-3.077, 7.105, -2.831], [-3.077, 1.776, -2.831], [-4.615, 4.441, -2.831], [-1.538, 0.888, -2.204], [-3.077, 3.553, -2.204], [-6.153, -1.776, -2.204], [-7.692, 0.888, -2.204], [-1.538, 6.217, -2.204], [-4.615, 6.217, -2.204], [-4.615, 0.888, -2.204], [-6.153, 3.553, -2.204], [-1.538, 0.888, -0.317], [-3.077, 3.553, -0.317], [-6.153, -1.776, -0.317], [-7.692, 0.888, -0.317], [-1.538, 6.217, -0.317], [-4.615, 6.217, -0.317], [-4.615, 0.888, -0.317], [-6.153, 3.553, -0.317], [-6.153, 0.0, 0.314], [-7.692, 2.664, 0.314], [-3.077, 0.0, 0.314], [-4.615, 2.664, 0.314], [-6.153, 5.329, 0.314], [0.0, 0.0, 0.314], [-1.538, 2.664, 0.314], [-3.077, 5.329, 0.314], [-6.153, 0.0, 2.206], [-7.692, 2.664, 2.206], [-3.077, 0.0, 2.206], [-4.615, 2.664, 2.206], [-6.153, 5.329, 2.206], [0.0, 0.0, 2.206], [-1.538, 2.664, 2.206], [-3.077, 5.329, 2.206], [-1.538, 0.888, 2.831], [-3.077, 3.553, 2.831], [-6.153, -1.776, 2.831], [-7.692, 0.888, 2.831], [-1.538, 6.217, 2.831], [-4.615, 6.217, 2.831], [-4.615, 0.888, 2.831], [-6.153, 3.553, 2.831], [-1.536, 0.896, 4.733], [-3.071, 3.558, 4.718], [-6.157, -1.78, 4.727], [-7.68, 0.883, 4.737], [-1.539, 6.212, 4.718], [-4.618, 6.22, 4.728], [-4.613, 0.895, 4.727], [-6.157, 3.548, 4.734], [-7.685, -0.891, 5.37], [-1.526, 4.436, 5.343], [-4.624, -0.881, 5.337], [-6.146, 1.774, 5.371], [-7.704, 4.435, 5.345], [-3.07, 7.109, 5.335], [-3.077, 1.792, 5.345], [-4.613, 4.436, 5.336], [-4.612, 4.437, 7.223], [-4.626, -0.879, 7.224], [-3.068, 7.111, 7.222], [-1.517, 4.432, 7.233], [-7.71, 4.432, 7.239], [-3.077, 1.802, 7.238], [-6.141, 1.773, 7.299], [-7.679, -0.892, 7.296], [-3.078, 0.018, 7.798], [-6.166, 5.325, 7.799], [-3.058, 5.323, 7.812], [-7.688, 2.664, 7.901], [-1.533, 2.665, 7.898], [-1.544, 7.985, 7.909], [-4.606, 2.68, 7.912], [-6.142, -0.002, 7.938], [-3.084, 0.036, 9.646], [-6.181, 5.323, 9.648], [-3.053, 5.324, 9.675], [-7.685, 2.666, 9.809], [-1.533, 2.666, 9.801], [-4.604, 2.705, 9.891], [-1.562, 7.976, 9.889], [-6.12, -0.013, 9.932], [-4.513, -0.942, 10.307], [-3.179, 7.068, 10.304], [-4.622, 4.561, 10.312], [-1.546, 4.447, 10.446], [-7.65, 4.441, 10.451], [-3.048, 1.748, 10.454], [-6.161, 1.815, 10.559], [-7.726, -0.887, 10.554], [-4.715, 6.266, 12.255], [-6.738, 4.695, 12.887], [-8.6, 1.35, 12.881], [-2.791, 0.809, 12.881], [-5.886, -0.155, 12.949], [-1.867, 6.946, 13.016], [-3.94, 3.417, 13.012], [-4.835, 6.343, 15.334], [-7.822, 5.632, 15.374], [-2.164, 4.775, 15.371], [-4.19, 1.27, 15.368], [-1.201, 1.902, 15.397], [-6.894, 2.72, 15.394], [-1.806, 6.935, 17.751], [-5.876, -0.16, 17.76], [-3.857, 3.41, 17.743], [-2.887, 0.492, 17.766], [-8.518, 1.355, 17.773], [-6.495, 4.901, 17.772], [-6.886, 2.756, 20.198], [-4.817, 6.363, 20.179], [-1.198, 1.86, 20.122], [-4.217, 1.302, 20.147], [-2.21, 4.784, 20.131], [-7.796, 5.67, 20.174], [-1.777, 6.876, 22.503], [-5.789, -0.149, 22.553], [-3.887, 3.461, 22.514], [-2.817, 0.593, 22.525], [-8.605, 1.198, 22.479], [-6.472, 4.94, 22.598]]}}, {"contact_face": "(010)", "contact_strains_percent": [-0.1, -2.7], "area_angstrom2": 73.8, "formula": "C81Ag19Ca25Si82", "electron_barrier_eV": 0.83, "hole_barrier_eV": 2.08, "interface_energy_J_per_m2": 1.55, "rough_electron_barrier_at_the_opposite_face_eV": 2.24, "k_mesh": [4, 4, 1], "largest_force_eV_per_angstrom": 0.072, "relaxation_settled": true, "thickest_mixed_layer_angstrom": 0.0, "contact_atoms": 44, "contact_atoms_over_3.6_angstrom_from_the_semiconductors": 30, "structure_from_the_learned_potential": {"lattice_angstrom": [[9.23, 0.0, 0.0], [-4.615, 7.993, 0.0], [-2.281, 0.643, 39.577]], "species": ["Ag", "Ag", "Ag", "Ca", "Ag", "Ca", "Ca", "Ca", "Ca", "Ca", "Ca", "Ca", "Ca", "C", "C", "C", "C", "C", "C", "C", "C", "C", "Si", "Si", "Si", "Si", "Si", "Si", "Si", "Si", "Si", "C", "C", "C", "C", "C", "C", "C", "C", "C", "Si", "Si", "Si", "Si", "Si", "Si", "Si", "Si", "Si", "C", "C", "C", "C", "C", "C", "C", "C", "C", "Si", "Si", "Si", "Si", "Si", "Si", "Si", "Si", "Si", "C", "C", "C", "C", "C", "C", "C", "C", "C", "Si", "Si", "Si", "Si", "Si", "Si", "Si", "Si", "Si", "C", "C", "C", "C", "C", "C", "C", "C", "C", "Si", "Si", "Si", "Si", "Si", "Si", "Si", "Si", "Si", "C", "C", "C", "C", "C", "C", "C", "C", "C", "Si", "Si", "Si", "Si", "Si", "Si", "Si", "Si", "Si", "C", "C", "C", "C", "C", "C", "C", "C", "C", "Si", "Si", "Si", "Si", "Si", "Si", "Si", "Si", "Si", "C", "C", "C", "C", "C", "C", "C", "C", "C", "Si", "Si", "Si", "Si", "Si", "Si", "Si", "Si", "Si", "C", "C", "C", "C", "C", "C", "C", "C", "C", "Si", "Si", "Si", "Si", "Si", "Si", "Si", "Si", "Si", "Si", "Ag", "Ag", "Ag", "Ca", "Ca", "Ca", "Ca", "Ca", "Ca", "Ca", "Ca", "Ag", "Ag", "Ag", "Ag", "Ag", "Ag", "Ag", "Ag", "Ca", "Ca", "Ca", "Ca", "Ca", "Ca", "Ca", "Ca", "Ag", "Ag", "Ag", "Ag"], "cartesian_positions_angstrom": [[0.378, -0.0, -15.469], [1.201, 5.992, -15.35], [-1.79, 4.204, -15.228], [4.348, 5.005, -15.276], [-1.535, 7.154, -15.112], [6.62, 0.982, -15.11], [1.107, 2.94, -14.953], [-0.021, 6.948, -12.373], [4.191, 2.344, -12.257], [0.21, 0.136, -12.206], [-2.963, 5.37, -12.209], [2.758, 5.284, -12.16], [-1.427, 2.73, -12.123], [4.612, 6.223, -10.492], [6.147, 3.546, -10.476], [7.729, 0.905, -10.443], [4.6, 0.85, -10.401], [3.07, 3.55, -10.405], [-1.526, 6.221, -10.4], [1.504, 6.227, -10.385], [1.541, 0.887, -10.36], [-0.008, 3.555, -10.374], [6.151, 1.742, -9.834], [3.057, 7.134, -9.821], [4.608, 4.432, -9.81], [1.505, 4.422, -9.782], [-3.053, 7.121, -9.775], [3.048, 1.758, -9.769], [-1.517, 4.454, -9.767], [0.031, 1.793, -9.758], [-0.008, 7.108, -9.698], [6.155, 1.775, -7.898], [3.08, 7.107, -7.893], [4.619, 4.446, -7.892], [-3.083, 7.098, -7.865], [1.536, 4.44, -7.861], [-1.549, 4.438, -7.862], [3.077, 1.776, -7.854], [-0.001, 1.776, -7.849], [-0.008, 7.103, -7.821], [3.076, 5.331, -7.262], [4.619, 2.664, -7.261], [7.686, 2.659, -7.251], [6.16, 0.004, -7.247], [4.611, 7.992, -7.249], [6.147, 5.328, -7.245], [1.539, 2.666, -7.234], [-0.002, 5.318, -7.23], [3.066, 0.003, -7.227], [-0.002, -0.002, -5.345], [7.688, 2.664, -5.347], [6.151, 5.328, -5.344], [-1.543, 7.993, -5.333], [1.538, 2.665, -5.336], [-0.003, 5.325, -5.335], [1.54, 7.995, -5.345], [4.617, 2.666, -5.352], [3.077, 5.33, -5.353], [3.077, 7.104, -4.726], [6.153, 1.778, -4.726], [4.614, 4.44, -4.728], [-3.081, 7.104, -4.723], [-0.002, 1.775, -4.727], [-1.542, 4.438, -4.724], [-0.0, 7.105, -4.725], [3.078, 1.779, -4.725], [1.54, 4.441, -4.725], [3.077, 7.105, -2.831], [6.153, 1.776, -2.831], [4.615, 4.441, -2.831], [-3.077, 7.105, -2.831], [0.0, 1.776, -2.831], [-1.538, 4.441, -2.831], [0.0, 7.105, -2.831], [3.077, 1.776, -2.831], [1.538, 4.441, -2.831], [1.538, 6.217, -2.204], [4.615, 0.888, -2.204], [3.077, 3.553, -2.204], [4.615, 6.217, -2.204], [7.692, 0.888, -2.204], [6.153, 3.553, -2.204], [-1.538, 6.217, -2.204], [1.538, 0.888, -2.204], [0.0, 3.553, -2.204], [1.538, 6.217, -0.317], [4.615, 0.888, -0.317], [3.077, 3.553, -0.317], [4.615, 6.217, -0.317], [7.692, 0.888, -0.317], [6.153, 3.553, -0.317], [-1.538, 6.217, -0.317], [1.538, 0.888, -0.317], [0.0, 3.553, -0.317], [0.0, 0.0, 0.314], [7.692, 2.664, 0.314], [6.153, 5.329, 0.314], [-1.538, 7.993, 0.314], [1.538, 2.664, 0.314], [0.0, 5.329, 0.314], [1.538, 7.993, 0.314], [4.615, 2.664, 0.314], [3.077, 5.329, 0.314], [0.0, 0.0, 2.206], [7.692, 2.664, 2.206], [6.153, 5.329, 2.206], [-1.538, 7.993, 2.206], [1.538, 2.664, 2.206], [0.0, 5.329, 2.206], [1.538, 7.993, 2.206], [4.615, 2.664, 2.206], [3.077, 5.329, 2.206], [1.538, 6.217, 2.831], [4.615, 0.888, 2.831], [3.077, 3.553, 2.831], [4.615, 6.217, 2.831], [7.692, 0.888, 2.831], [6.153, 3.553, 2.831], [-1.538, 6.217, 2.831], [1.538, 0.888, 2.831], [0.0, 3.553, 2.831], [1.541, 6.225, 4.721], [4.623, 0.887, 4.72], [3.078, 3.554, 4.72], [4.614, 6.216, 4.731], [7.684, 0.884, 4.725], [6.152, 3.553, 4.731], [-1.538, 6.218, 4.727], [1.538, 0.889, 4.722], [0.0, 3.553, 4.722], [3.079, 7.104, 5.359], [6.153, 1.779, 5.359], [4.61, 4.439, 5.356], [-3.078, 7.107, 5.35], [-0.012, 1.77, 5.334], [-1.537, 4.439, 5.35], [0.001, 7.106, 5.348], [3.088, 1.772, 5.328], [1.54, 4.454, 5.329], [3.096, 1.771, 7.214], [1.542, 4.462, 7.215], [-0.02, 1.767, 7.223], [-1.536, 4.439, 7.247], [-3.078, 7.11, 7.247], [0.002, 7.108, 7.245], [4.603, 4.436, 7.262], [3.082, 7.105, 7.27], [6.154, 1.783, 7.27], [1.537, 2.665, 7.73], [6.15, 5.328, 7.86], [-1.536, 7.993, 7.861], [-0.001, 5.334, 7.862], [1.538, 7.995, 7.884], [-1.537, 2.672, 7.892], [-4.609, 7.994, 7.893], [4.615, 2.664, 7.895], [3.074, 5.333, 7.896], [1.53, 2.662, 9.552], [6.138, 5.323, 9.728], [1.54, 7.998, 9.766], [-1.538, 7.997, 9.774], [0.002, 5.329, 9.775], [-1.528, 2.681, 9.838], [-4.596, 7.997, 9.839], [4.601, 2.658, 9.853], [3.064, 5.324, 9.854], [1.514, 4.358, 10.304], [2.991, 1.8, 10.304], [0.066, 1.817, 10.343], [0.02, 7.118, 10.44], [-3.045, 7.059, 10.445], [-1.565, 4.493, 10.446], [4.632, 4.452, 10.459], [6.169, 1.749, 10.496], [3.058, 7.139, 10.497], [1.541, 2.683, 12.276], [-1.214, 6.419, 12.622], [6.796, 0.385, 12.718], [5.548, 4.992, 12.794], [4.332, 1.976, 13.204], [2.317, 5.45, 13.208], [-4.013, 7.93, 13.25], [-1.302, 3.238, 13.263], [-0.81, 6.655, 15.656], [1.524, 2.67, 15.765], [5.048, 4.708, 15.845], [7.194, 0.615, 15.857], [4.36, 1.678, 16.547], [2.081, 5.627, 16.543], [-1.346, 3.64, 16.56], [-3.684, 7.701, 16.565], [3.254, 3.665, 18.269], [0.874, 7.634, 18.256], [-2.483, 5.693, 18.262], [-0.218, 1.663, 18.286], [6.138, 2.67, 19.052], [3.803, 6.662, 19.047], [0.359, 4.651, 19.012], [2.654, 0.675, 19.052], [3.272, 3.652, 21.46], [0.907, 7.703, 21.498], [-2.573, 5.648, 21.55], [-0.201, 1.662, 21.531], [6.177, 2.707, 22.323], [3.908, 6.712, 22.25], [0.271, 4.687, 22.132], [2.562, 0.58, 22.275]]}, "structure_relaxed_in_r2scan": {"lattice_angstrom": [[9.23, 0.0, 0.0], [-4.615, 7.993, 0.0], [-2.287, 0.67, 39.624]], "species": ["Ag", "Ag", "Ag", "Ca", "Ag", "Ca", "Ca", "Ca", "Ca", "Ca", "Ca", "Ca", "Ca", "C", "C", "C", "C", "C", "C", "C", "C", "C", "Si", "Si", "Si", "Si", "Si", "Si", "Si", "Si", "Si", "C", "C", "C", "C", "C", "C", "C", "C", "C", "Si", "Si", "Si", "Si", "Si", "Si", "Si", "Si", "Si", "C", "C", "C", "C", "C", "C", "C", "C", "C", "Si", "Si", "Si", "Si", "Si", "Si", "Si", "Si", "Si", "C", "C", "C", "C", "C", "C", "C", "C", "C", "Si", "Si", "Si", "Si", "Si", "Si", "Si", "Si", "Si", "C", "C", "C", "C", "C", "C", "C", "C", "C", "Si", "Si", "Si", "Si", "Si", "Si", "Si", "Si", "Si", "C", "C", "C", "C", "C", "C", "C", "C", "C", "Si", "Si", "Si", "Si", "Si", "Si", "Si", "Si", "Si", "C", "C", "C", "C", "C", "C", "C", "C", "C", "Si", "Si", "Si", "Si", "Si", "Si", "Si", "Si", "Si", "C", "C", "C", "C", "C", "C", "C", "C", "C", "Si", "Si", "Si", "Si", "Si", "Si", "Si", "Si", "Si", "C", "C", "C", "C", "C", "C", "C", "C", "C", "Si", "Si", "Si", "Si", "Si", "Si", "Si", "Si", "Si", "Si", "Ag", "Ag", "Ag", "Ca", "Ca", "Ca", "Ca", "Ca", "Ca", "Ca", "Ca", "Ag", "Ag", "Ag", "Ag", "Ag", "Ag", "Ag", "Ag", "Ca", "Ca", "Ca", "Ca", "Ca", "Ca", "Ca", "Ca", "Ag", "Ag", "Ag", "Ag"], "cartesian_positions_angstrom": [[0.407, -0.037, -15.464], [1.227, 5.97, -15.335], [-1.802, 4.119, -15.256], [4.395, 4.986, -15.327], [-1.528, 7.022, -15.143], [6.649, 0.986, -15.142], [1.158, 2.89, -15.038], [-0.027, 7.028, -12.324], [4.306, 2.42, -12.165], [0.174, 0.114, -12.155], [-2.958, 5.38, -12.142], [2.732, 5.283, -12.124], [-1.388, 2.756, -12.092], [4.604, 6.222, -10.5], [6.142, 3.548, -10.486], [7.72, 0.909, -10.457], [4.598, 0.852, -10.4], [3.06, 3.554, -10.404], [-1.525, 6.228, -10.397], [1.493, 6.234, -10.379], [1.537, 0.891, -10.368], [-0.011, 3.559, -10.344], [6.151, 1.742, -9.821], [3.047, 7.138, -9.813], [4.599, 4.438, -9.795], [1.495, 4.428, -9.761], [-3.05, 7.13, -9.767], [3.037, 1.757, -9.767], [-1.514, 4.464, -9.75], [0.035, 1.797, -9.746], [-0.012, 7.11, -9.675], [6.155, 1.778, -7.899], [3.078, 7.112, -7.896], [4.618, 4.449, -7.89], [-3.086, 7.1, -7.867], [1.535, 4.443, -7.858], [-1.554, 4.443, -7.858], [3.075, 1.779, -7.863], [-0.004, 1.777, -7.848], [-0.01, 7.106, -7.816], [3.074, 5.335, -7.259], [4.616, 2.666, -7.262], [7.683, 2.664, -7.248], [6.158, 0.007, -7.246], [4.609, 7.992, -7.248], [6.144, 5.331, -7.24], [1.539, 2.669, -7.237], [-0.004, 5.322, -7.228], [3.063, 0.008, -7.229], [-0.003, -0.0, -5.345], [7.688, 2.665, -5.345], [6.149, 5.331, -5.341], [-1.545, 7.996, -5.335], [1.536, 2.666, -5.339], [-0.004, 5.326, -5.335], [1.54, 7.997, -5.345], [4.616, 2.667, -5.353], [3.077, 5.332, -5.351], [3.076, 7.106, -4.726], [6.152, 1.779, -4.726], [4.613, 4.442, -4.727], [-3.082, 7.106, -4.722], [-0.002, 1.776, -4.726], [-1.543, 4.44, -4.723], [-0.002, 7.106, -4.726], [3.076, 1.78, -4.725], [1.539, 4.442, -4.725], [3.077, 7.105, -2.831], [6.153, 1.776, -2.831], [4.615, 4.441, -2.831], [-3.077, 7.105, -2.831], [0.0, 1.776, -2.831], [-1.538, 4.441, -2.831], [0.0, 7.105, -2.831], [3.077, 1.776, -2.831], [1.538, 4.441, -2.831], [1.538, 6.217, -2.204], [4.615, 0.888, -2.204], [3.077, 3.553, -2.204], [4.615, 6.217, -2.204], [7.692, 0.888, -2.204], [6.153, 3.553, -2.204], [-1.538, 6.217, -2.204], [1.538, 0.888, -2.204], [0.0, 3.553, -2.204], [1.538, 6.217, -0.317], [4.615, 0.888, -0.317], [3.077, 3.553, -0.317], [4.615, 6.217, -0.317], [7.692, 0.888, -0.317], [6.153, 3.553, -0.317], [-1.538, 6.217, -0.317], [1.538, 0.888, -0.317], [0.0, 3.553, -0.317], [0.0, 0.0, 0.314], [7.692, 2.664, 0.314], [6.153, 5.329, 0.314], [-1.538, 7.993, 0.314], [1.538, 2.664, 0.314], [0.0, 5.329, 0.314], [1.538, 7.993, 0.314], [4.615, 2.664, 0.314], [3.077, 5.329, 0.314], [0.0, 0.0, 2.206], [7.692, 2.664, 2.206], [6.153, 5.329, 2.206], [-1.538, 7.993, 2.206], [1.538, 2.664, 2.206], [0.0, 5.329, 2.206], [1.538, 7.993, 2.206], [4.615, 2.664, 2.206], [3.077, 5.329, 2.206], [1.538, 6.217, 2.831], [4.615, 0.888, 2.831], [3.077, 3.553, 2.831], [4.615, 6.217, 2.831], [7.692, 0.888, 2.831], [6.153, 3.553, 2.831], [-1.538, 6.217, 2.831], [1.538, 0.888, 2.831], [0.0, 3.553, 2.831], [1.54, 6.224, 4.724], [4.622, 0.887, 4.724], [3.077, 3.554, 4.721], [4.614, 6.216, 4.733], [7.684, 0.885, 4.729], [6.151, 3.554, 4.733], [-1.54, 6.217, 4.729], [1.537, 0.889, 4.725], [-0.001, 3.552, 4.725], [3.079, 7.104, 5.362], [6.152, 1.781, 5.361], [4.609, 4.438, 5.355], [-3.079, 7.108, 5.35], [-0.012, 1.77, 5.336], [-1.538, 4.439, 5.35], [-0.001, 7.106, 5.348], [3.087, 1.773, 5.331], [1.54, 4.453, 5.331], [3.092, 1.772, 7.216], [1.54, 4.461, 7.216], [-0.021, 1.766, 7.224], [-1.538, 4.439, 7.247], [-3.08, 7.111, 7.247], [-0.001, 7.106, 7.245], [4.603, 4.436, 7.261], [3.081, 7.105, 7.276], [6.153, 1.784, 7.274], [1.533, 2.665, 7.737], [6.148, 5.329, 7.857], [-1.539, 7.995, 7.864], [-0.002, 5.331, 7.866], [1.534, 7.994, 7.888], [-1.537, 2.672, 7.901], [-4.609, 7.994, 7.903], [4.61, 2.664, 7.902], [3.072, 5.33, 7.903], [1.527, 2.664, 9.56], [6.138, 5.325, 9.717], [1.533, 7.996, 9.768], [-1.542, 8.003, 9.782], [-0.0, 5.328, 9.786], [-1.532, 2.679, 9.847], [-4.602, 8.001, 9.854], [4.601, 2.66, 9.866], [3.061, 5.327, 9.867], [1.511, 4.36, 10.312], [2.988, 1.802, 10.309], [0.06, 1.819, 10.343], [0.013, 7.118, 10.447], [-3.048, 7.054, 10.462], [-1.577, 4.494, 10.463], [4.634, 4.456, 10.466], [6.172, 1.744, 10.522], [3.051, 7.146, 10.522], [1.559, 2.682, 12.266], [-1.233, 6.416, 12.564], [6.806, 0.391, 12.73], [5.577, 5.005, 12.746], [4.362, 1.978, 13.157], [2.345, 5.468, 13.16], [-4.054, 7.929, 13.215], [-1.312, 3.21, 13.225], [-0.812, 6.648, 15.61], [1.536, 2.669, 15.741], [5.064, 4.705, 15.839], [7.191, 0.623, 15.869], [4.342, 1.658, 16.531], [2.066, 5.626, 16.509], [-1.319, 3.654, 16.536], [-3.65, 7.7, 16.54], [3.241, 3.653, 18.244], [0.847, 7.616, 18.239], [-2.467, 5.692, 18.25], [-0.189, 1.674, 18.271], [6.148, 2.667, 19.043], [3.814, 6.668, 19.039], [0.363, 4.656, 19.017], [2.653, 0.653, 19.07], [3.278, 3.644, 21.446], [0.902, 7.706, 21.495], [-2.558, 5.642, 21.556], [-0.191, 1.663, 21.522], [6.196, 2.696, 22.308], [3.915, 6.717, 22.207], [0.283, 4.702, 22.132], [2.552, 0.562, 22.316]]}}, {"contact_face": "(130)", "contact_strains_percent": [-0.1, -4.4], "area_angstrom2": 73.8, "formula": "C81Ag18Ca21Si81", "electron_barrier_eV": 1.31, "hole_barrier_eV": 1.6, "interface_energy_J_per_m2": 1.59, "rough_electron_barrier_at_the_opposite_face_eV": 2.29, "k_mesh": [4, 4, 1], "largest_force_eV_per_angstrom": 0.048, "relaxation_settled": true, "thickest_mixed_layer_angstrom": 0.0, "contact_atoms": 39, "contact_atoms_over_3.6_angstrom_from_the_semiconductors": 25, "structure_from_the_learned_potential": {"lattice_angstrom": [[9.23, 0.0, 0.0], [-4.615, 7.993, 0.0], [-2.282, -0.012, 36.763]], "species": ["Ca", "Ca", "Ag", "Ag", "Ag", "Ag", "Ca", "Ca", "Ca", "Ca", "Ca", "C", "C", "C", "C", "C", "C", "C", "C", "C", "Si", "Si", "Si", "Si", "Si", "Si", "Si", "Si", "Si", "C", "C", "C", "C", "C", "C", "C", "C", "C", "Si", "Si", "Si", "Si", "Si", "Si", "Si", "Si", "Si", "C", "C", "C", "C", "C", "C", "C", "C", "C", "Si", "Si", "Si", "Si", "Si", "Si", "Si", "Si", "Si", "C", "C", "C", "C", "C", "C", "C", "C", "C", "Si", "Si", "Si", "Si", "Si", "Si", "Si", "Si", "Si", "C", "C", "C", "C", "C", "C", "C", "C", "C", "Si", "Si", "Si", "Si", "Si", "Si", "Si", "Si", "Si", "C", "C", "C", "C", "C", "C", "C", "C", "C", "Si", "Si", "Si", "Si", "Si", "Si", "Si", "Si", "Si", "C", "C", "C", "C", "C", "C", "C", "C", "C", "Si", "Si", "Si", "Si", "Si", "Si", "Si", "Si", "Si", "C", "C", "C", "C", "C", "C", "C", "C", "C", "Si", "Si", "Si", "Si", "Si", "Si", "Si", "Si", "Si", "C", "C", "C", "C", "C", "C", "C", "C", "C", "Si", "Si", "Si", "Si", "Si", "Si", "Si", "Si", "Si", "Ag", "Ag", "Ca", "Ca", "Ca", "Ag", "Ca", "Ag", "Ag", "Ag", "Ca", "Ca", "Ca", "Ca", "Ag", "Ag", "Ag", "Ag", "Ca", "Ca", "Ca", "Ca", "Ag", "Ag", "Ag", "Ag", "Ca", "Ca"], "cartesian_positions_angstrom": [[0.645, 5.71, -14.902], [5.482, 5.698, -14.892], [5.239, 0.94, -14.699], [0.889, 0.922, -14.7], [3.069, 5.329, -12.442], [-1.535, 4.772, -12.48], [-1.546, 7.845, -12.313], [4.908, 3.011, -12.242], [1.235, 3.011, -12.242], [4.55, 7.914, -12.11], [1.591, 7.913, -12.114], [1.528, 0.891, -10.486], [4.621, 0.89, -10.486], [3.074, 3.565, -10.439], [-1.54, 6.21, -10.396], [7.689, 0.859, -10.389], [1.556, 6.213, -10.366], [4.593, 6.215, -10.364], [-0.012, 3.567, -10.323], [6.161, 3.568, -10.324], [3.074, 1.781, -9.845], [-1.541, 4.44, -9.776], [-0.004, 7.08, -9.801], [-3.077, 7.08, -9.801], [-0.027, 1.789, -9.784], [6.176, 1.79, -9.784], [1.535, 4.46, -9.768], [4.614, 4.46, -9.768], [3.073, 7.081, -9.715], [3.076, 1.775, -7.91], [0.001, 7.109, -7.882], [-3.08, 7.109, -7.882], [0.002, 1.768, -7.868], [6.148, 1.768, -7.868], [-1.54, 4.449, -7.847], [1.544, 4.44, -7.854], [4.606, 4.44, -7.854], [3.075, 7.104, -7.828], [1.54, 2.661, -7.259], [3.075, 0.003, -7.266], [4.61, 2.662, -7.258], [-1.54, 2.668, -7.248], [6.151, 5.328, -7.245], [-0.001, 5.328, -7.244], [0.003, 0.001, -7.24], [6.148, 0.001, -7.24], [3.075, 5.323, -7.225], [0.001, -0.0, -5.339], [7.69, 2.662, -5.343], [6.15, 5.332, -5.34], [-1.54, 7.994, -5.355], [1.539, 2.662, -5.35], [0.001, 5.332, -5.34], [1.534, 7.994, -5.339], [4.611, 2.662, -5.349], [3.076, 5.328, -5.329], [3.076, 7.106, -4.725], [6.151, 1.777, -4.728], [4.615, 4.439, -4.726], [-3.076, 7.106, -4.727], [0.0, 1.777, -4.728], [-1.539, 4.442, -4.729], [-0.002, 7.106, -4.727], [3.076, 1.775, -4.73], [1.537, 4.438, -4.726], [3.077, 7.105, -2.831], [6.153, 1.776, -2.831], [4.615, 4.441, -2.831], [-3.077, 7.105, -2.831], [0.0, 1.776, -2.831], [-1.538, 4.441, -2.831], [0.0, 7.105, -2.831], [3.077, 1.776, -2.831], [1.538, 4.441, -2.831], [1.538, 6.217, -2.204], [4.615, 0.888, -2.204], [3.077, 3.553, -2.204], [4.615, 6.217, -2.204], [7.692, 0.888, -2.204], [6.153, 3.553, -2.204], [-1.538, 6.217, -2.204], [1.538, 0.888, -2.204], [0.0, 3.553, -2.204], [1.538, 6.217, -0.317], [4.615, 0.888, -0.317], [3.077, 3.553, -0.317], [4.615, 6.217, -0.317], [7.692, 0.888, -0.317], [6.153, 3.553, -0.317], [-1.538, 6.217, -0.317], [1.538, 0.888, -0.317], [0.0, 3.553, -0.317], [0.0, 0.0, 0.314], [7.692, 2.664, 0.314], [6.153, 5.329, 0.314], [-1.538, 7.993, 0.314], [1.538, 2.664, 0.314], [0.0, 5.329, 0.314], [1.538, 7.993, 0.314], [4.615, 2.664, 0.314], [3.077, 5.329, 0.314], [0.0, 0.0, 2.206], [7.692, 2.664, 2.206], [6.153, 5.329, 2.206], [-1.538, 7.993, 2.206], [1.538, 2.664, 2.206], [0.0, 5.329, 2.206], [1.538, 7.993, 2.206], [4.615, 2.664, 2.206], [3.077, 5.329, 2.206], [1.538, 6.217, 2.831], [4.615, 0.888, 2.831], [3.077, 3.553, 2.831], [4.615, 6.217, 2.831], [7.692, 0.888, 2.831], [6.153, 3.553, 2.831], [-1.538, 6.217, 2.831], [1.538, 0.888, 2.831], [0.0, 3.553, 2.831], [1.535, 6.215, 4.719], [4.614, 0.89, 4.724], [3.077, 3.554, 4.728], [4.618, 6.215, 4.719], [7.692, 0.892, 4.72], [6.152, 3.557, 4.723], [-1.539, 6.214, 4.718], [1.54, 0.889, 4.724], [0.001, 3.556, 4.724], [3.077, 7.102, 5.328], [6.152, 1.783, 5.345], [4.615, 4.442, 5.357], [-3.072, 7.102, 5.343], [0.001, 1.782, 5.346], [-1.539, 4.44, 5.354], [-0.006, 7.102, 5.342], [3.076, 1.778, 5.357], [1.538, 4.441, 5.357], [3.077, 7.099, 7.206], [-0.01, 7.102, 7.229], [-3.068, 7.101, 7.231], [6.15, 1.787, 7.234], [0.002, 1.786, 7.237], [-1.538, 4.44, 7.252], [3.076, 1.78, 7.257], [1.537, 4.442, 7.258], [4.615, 4.443, 7.258], [1.537, 7.991, 7.809], [-4.615, 7.992, 7.815], [3.076, 5.337, 7.876], [-1.539, 2.665, 7.879], [-1.539, 7.997, 7.878], [-0.004, 5.33, 7.884], [-3.072, 5.329, 7.885], [4.612, 2.668, 7.891], [1.54, 2.668, 7.894], [1.534, 7.985, 9.666], [4.613, 7.984, 9.674], [3.075, 0.006, 9.785], [3.074, 5.347, 9.792], [-0.009, 5.326, 9.792], [7.689, 2.653, 9.797], [-3.071, 5.324, 9.793], [4.609, 2.67, 9.808], [1.539, 2.669, 9.813], [3.071, 7.156, 10.36], [6.144, 1.72, 10.368], [0.002, 1.719, 10.381], [-3.102, 7.114, 10.377], [0.023, 7.116, 10.376], [4.607, 4.461, 10.454], [1.543, 4.463, 10.456], [3.076, 1.775, 10.479], [-1.539, 4.431, 10.494], [5.623, 0.095, 12.548], [0.6, 0.088, 12.572], [0.514, 3.166, 13.002], [5.689, 3.174, 12.999], [3.098, 5.722, 13.032], [3.105, 1.567, 13.173], [-1.509, 6.341, 13.213], [7.72, 1.019, 14.114], [0.776, 5.341, 15.303], [5.432, 5.346, 15.298], [5.219, 0.427, 15.709], [0.982, 0.419, 15.725], [3.097, 3.456, 16.174], [-1.507, 3.355, 16.263], [-1.503, 6.401, 16.612], [3.093, 6.619, 16.361], [0.826, 2.448, 18.175], [5.379, 2.498, 18.177], [5.341, 5.586, 18.493], [0.848, 5.548, 18.537], [3.177, 0.496, 19.029], [7.637, 0.546, 18.98], [-1.56, 3.651, 19.426], [3.134, 3.6, 19.47], [-3.836, 7.654, 20.89], [0.789, 7.585, 21.379], [5.41, 2.717, 21.539], [0.767, 2.845, 21.249]]}, "structure_relaxed_in_r2scan": {"lattice_angstrom": [[9.23, 0.0, 0.0], [-4.615, 7.993, 0.0], [-2.287, -0.061, 36.667]], "species": ["Ca", "Ca", "Ag", "Ag", "Ag", "Ag", "Ca", "Ca", "Ca", "Ca", "Ca", "C", "C", "C", "C", "C", "C", "C", "C", "C", "Si", "Si", "Si", "Si", "Si", "Si", "Si", "Si", "Si", "C", "C", "C", "C", "C", "C", "C", "C", "C", "Si", "Si", "Si", "Si", "Si", "Si", "Si", "Si", "Si", "C", "C", "C", "C", "C", "C", "C", "C", "C", "Si", "Si", "Si", "Si", "Si", "Si", "Si", "Si", "Si", "C", "C", "C", "C", "C", "C", "C", "C", "C", "Si", "Si", "Si", "Si", "Si", "Si", "Si", "Si", "Si", "C", "C", "C", "C", "C", "C", "C", "C", "C", "Si", "Si", "Si", "Si", "Si", "Si", "Si", "Si", "Si", "C", "C", "C", "C", "C", "C", "C", "C", "C", "Si", "Si", "Si", "Si", "Si", "Si", "Si", "Si", "Si", "C", "C", "C", "C", "C", "C", "C", "C", "C", "Si", "Si", "Si", "Si", "Si", "Si", "Si", "Si", "Si", "C", "C", "C", "C", "C", "C", "C", "C", "C", "Si", "Si", "Si", "Si", "Si", "Si", "Si", "Si", "Si", "C", "C", "C", "C", "C", "C", "C", "C", "C", "Si", "Si", "Si", "Si", "Si", "Si", "Si", "Si", "Si", "Ag", "Ag", "Ca", "Ca", "Ca", "Ag", "Ca", "Ag", "Ag", "Ag", "Ca", "Ca", "Ca", "Ca", "Ag", "Ag", "Ag", "Ag", "Ca", "Ca", "Ca", "Ca", "Ag", "Ag", "Ag", "Ag", "Ca", "Ca"], "cartesian_positions_angstrom": [[0.647, 5.685, -14.782], [5.516, 5.658, -14.776], [5.262, 0.942, -14.707], [0.904, 0.905, -14.704], [3.074, 5.304, -12.43], [-1.54, 4.68, -12.449], [-1.54, 7.816, -12.224], [4.88, 2.966, -12.178], [1.275, 2.962, -12.175], [4.552, 7.919, -12.064], [1.598, 7.919, -12.064], [1.53, 0.893, -10.493], [4.622, 0.894, -10.494], [3.076, 3.575, -10.435], [-1.538, 6.205, -10.392], [7.691, 0.863, -10.394], [1.563, 6.213, -10.372], [4.591, 6.213, -10.371], [-0.016, 3.576, -10.326], [6.167, 3.576, -10.326], [3.076, 1.783, -9.829], [-1.54, 4.448, -9.748], [-0.001, 7.071, -9.788], [-3.077, 7.072, -9.787], [-0.032, 1.793, -9.773], [6.184, 1.794, -9.774], [1.537, 4.471, -9.757], [4.616, 4.47, -9.756], [3.076, 7.077, -9.706], [3.075, 1.776, -7.908], [0.003, 7.11, -7.88], [-3.081, 7.11, -7.88], [0.002, 1.771, -7.871], [6.149, 1.771, -7.871], [-1.54, 4.448, -7.842], [1.542, 4.443, -7.856], [4.609, 4.442, -7.855], [3.076, 7.106, -7.829], [1.54, 2.664, -7.255], [3.076, 0.004, -7.262], [4.611, 2.664, -7.255], [-1.539, 2.67, -7.244], [6.153, 5.329, -7.238], [-0.002, 5.328, -7.238], [0.002, 0.003, -7.236], [6.15, 0.004, -7.236], [3.076, 5.324, -7.223], [0.001, 0.001, -5.339], [7.691, 2.663, -5.343], [6.149, 5.333, -5.339], [-1.539, 7.995, -5.354], [1.539, 2.663, -5.349], [0.001, 5.333, -5.339], [1.535, 7.995, -5.339], [4.612, 2.663, -5.349], [3.076, 5.329, -5.331], [3.076, 7.106, -4.722], [6.151, 1.777, -4.724], [4.614, 4.44, -4.723], [-3.076, 7.107, -4.724], [0.0, 1.777, -4.724], [-1.539, 4.442, -4.726], [-0.001, 7.107, -4.724], [3.076, 1.776, -4.727], [1.538, 4.44, -4.723], [3.077, 7.105, -2.831], [6.153, 1.776, -2.831], [4.615, 4.441, -2.831], [-3.077, 7.105, -2.831], [0.0, 1.776, -2.831], [-1.538, 4.441, -2.831], [0.0, 7.105, -2.831], [3.077, 1.776, -2.831], [1.538, 4.441, -2.831], [1.538, 6.217, -2.204], [4.615, 0.888, -2.204], [3.077, 3.553, -2.204], [4.615, 6.217, -2.204], [7.692, 0.888, -2.204], [6.153, 3.553, -2.204], [-1.538, 6.217, -2.204], [1.538, 0.888, -2.204], [0.0, 3.553, -2.204], [1.538, 6.217, -0.317], [4.615, 0.888, -0.317], [3.077, 3.553, -0.317], [4.615, 6.217, -0.317], [7.692, 0.888, -0.317], [6.153, 3.553, -0.317], [-1.538, 6.217, -0.317], [1.538, 0.888, -0.317], [0.0, 3.553, -0.317], [0.0, 0.0, 0.314], [7.692, 2.664, 0.314], [6.153, 5.329, 0.314], [-1.538, 7.993, 0.314], [1.538, 2.664, 0.314], [0.0, 5.329, 0.314], [1.538, 7.993, 0.314], [4.615, 2.664, 0.314], [3.077, 5.329, 0.314], [0.0, 0.0, 2.206], [7.692, 2.664, 2.206], [6.153, 5.329, 2.206], [-1.538, 7.993, 2.206], [1.538, 2.664, 2.206], [0.0, 5.329, 2.206], [1.538, 7.993, 2.206], [4.615, 2.664, 2.206], [3.077, 5.329, 2.206], [1.538, 6.217, 2.831], [4.615, 0.888, 2.831], [3.077, 3.553, 2.831], [4.615, 6.217, 2.831], [7.692, 0.888, 2.831], [6.153, 3.553, 2.831], [-1.538, 6.217, 2.831], [1.538, 0.888, 2.831], [0.0, 3.553, 2.831], [1.536, 6.215, 4.723], [4.614, 0.889, 4.727], [3.077, 3.553, 4.731], [4.619, 6.214, 4.723], [7.692, 0.89, 4.723], [6.153, 3.556, 4.724], [-1.538, 6.214, 4.721], [1.54, 0.889, 4.727], [0.002, 3.556, 4.725], [3.078, 7.1, 5.333], [6.153, 1.783, 5.345], [4.615, 4.441, 5.359], [-3.071, 7.103, 5.345], [0.002, 1.783, 5.345], [-1.538, 4.44, 5.352], [-0.005, 7.103, 5.344], [3.077, 1.778, 5.36], [1.539, 4.441, 5.359], [3.078, 7.098, 7.216], [-0.007, 7.102, 7.237], [-3.068, 7.102, 7.238], [6.151, 1.786, 7.236], [0.004, 1.787, 7.236], [-1.537, 4.439, 7.25], [3.077, 1.779, 7.266], [1.539, 4.443, 7.262], [4.616, 4.442, 7.262], [1.54, 7.994, 7.816], [-4.616, 7.994, 7.816], [3.078, 5.334, 7.894], [-1.538, 2.666, 7.874], [-1.537, 7.996, 7.885], [-0.004, 5.326, 7.886], [-3.07, 5.326, 7.886], [4.615, 2.668, 7.9], [1.54, 2.669, 7.9], [1.545, 7.985, 9.691], [4.611, 7.986, 9.692], [3.078, 0.007, 9.812], [3.08, 5.344, 9.809], [-0.005, 5.322, 9.793], [7.693, 2.651, 9.799], [-3.068, 5.322, 9.791], [4.612, 2.665, 9.816], [1.544, 2.667, 9.817], [3.078, 7.145, 10.389], [6.151, 1.729, 10.355], [0.006, 1.732, 10.354], [-3.099, 7.102, 10.358], [0.026, 7.103, 10.358], [4.618, 4.458, 10.478], [1.543, 4.461, 10.478], [3.078, 1.787, 10.525], [-1.537, 4.43, 10.512], [5.707, 0.055, 12.467], [0.46, 0.073, 12.457], [0.467, 3.191, 12.908], [5.699, 3.183, 12.917], [3.095, 5.602, 12.899], [3.08, 1.588, 13.145], [-1.539, 6.38, 13.021], [7.7, 1.034, 14.073], [0.758, 5.397, 15.178], [5.423, 5.358, 15.222], [5.15, 0.493, 15.567], [1.015, 0.463, 15.566], [3.072, 3.498, 16.142], [-1.518, 3.338, 16.208], [-1.514, 6.392, 16.512], [3.074, 6.706, 16.165], [0.825, 2.433, 18.136], [5.37, 2.512, 18.124], [5.329, 5.602, 18.434], [0.862, 5.548, 18.455], [3.174, 0.472, 18.956], [7.62, 0.546, 18.893], [-1.574, 3.643, 19.396], [3.137, 3.554, 19.461], [-3.828, 7.613, 20.843], [0.8, 7.507, 21.323], [5.426, 2.671, 21.505], [0.773, 2.842, 21.206]]}}], "notes_on_the_results": {"notes": ["the search could add or remove atoms at the chemical potentials given, as if from a reservoir, and the interface energy includes what that gained; had the two crystals been their only source, with pure elements left over, the same cells would give 1.69 J/m², or less if those elements reacted in turn"]}, "run_times": ["structure search with the learned potential PET-MAD, 3 runs (189 to 207 atoms): 860 to 1,004 s each on 16 vCPUs (AMD EPYC).", "r²SCAN relaxation in our DFT code, 3 runs (189 to 207 atoms): 180 to 244 s each on 16 vCPUs (Intel Xeon).", "r²SCAN single point in our DFT code (189 atoms): 1,275 s on 16 vCPUs (Intel Xeon).", "r²SCAN single point in our DFT code, 2 runs (201 to 207 atoms): 224 to 309 s each on 16 vCPUs (Intel Xeon)."]}